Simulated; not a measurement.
{"formula": "ScRhP", "space_group": "Pnma", "property": "orbital make-up of the electronic states", "method": {"name": "r²SCAN, with Löwdin's projections of the states", "program": "our DFT code", "known_error": "In our tests on 61 crystals, our DFT code and VASP agreed within 0.05 eV on a centre and 1 point on a share nine times in ten, but another choice of orbitals often changes a share by 10 to 60% of itself, and typically moves a centre by 0.1 eV, or by 0.3 for an early metal's d and 0.7 for a metal's p."}, "notes": ["Our DFT code projects the states on free atoms' orbitals, made orthogonal by Löwdin's method, and our own script averages over energy, so counts and shares are approximate.", "A shell's centre is the mean energy of the middle 80% of its filled states, over all its element's atoms, and its marks are the means around their 10% and 90% points. Its count includes its share of the bonds, so a formally empty shell has one too.", "Energies are from the Fermi level, and states are counted down to −12 eV, or −17 for Sc 3d and P 3p. A shell may have gaps between its marks, so its centre is a mean and needn't be a level. Weight in a distant band can pull a mark far out, and the centre too.", "Densities of states are of both spins, and are converged to about 5%, except beside narrow peaks and in dips. Those at the Fermi level are averaged over about 0.1 eV, so beside a steep edge they take in its tail.", "The rest of the states lies in shells that aren't named, such as most elements' outer s, or in no orbital, as between the atoms. Most metals' empty p shells aren't projected on, so their neighbours' counts and shares take in part of that weight.", "The d shell of Sc is wide enough to take in part of the neighbours' states, so its weight in the filled states and at the Fermi level can be too high."], "structure": {"cell": {"a": 6.426, "b": 3.855, "c": 7.308}, "sites": [["Sc", "4c", 0.0272, 0.25, 0.1809], ["Rh", "4c", 0.1526, 0.25, 0.5609], ["P", "4c", 0.269, 0.25, 0.8785]], "relaxed_in": "r²SCAN", "starting_structure": "a calculated one, made by putting other elements into a structure from the Materials Project or the Crystallography Open Database and relaxing it with the learned potential PET-OMat"}, "values": {"filled_shells": {"Sc 3d": {"electrons_per_atom": 1.9, "centre_eV": -2.55, "lower_mark_eV": -7.4, "upper_mark_eV": -0.4}, "Rh 4d": {"electrons_per_atom": 8.4, "centre_eV": -3.19, "lower_mark_eV": -5.7, "upper_mark_eV": -1.2}, "P 3p": {"electrons_per_atom": 3.8, "centre_eV": -4.59, "lower_mark_eV": -6.3, "upper_mark_eV": -1.2}}, "states_at_the_fermi_level_per_eV_per_atom": 0.64, "mean_states_per_eV_per_atom_in_ranges_from_the_fermi_level": {"−1.5 to 0 eV": 0.54, "−0.3 to 0 eV": 0.56, "0 to 0.3 eV": 0.64, "0 to 1.5 eV": 0.42}, "shares_at_the_fermi_level_percent": {"Rh 4d": 41, "Sc 3d": 34, "P 3p": 19, "the rest": 6}, "states_at_the_fermi_level_per_eV_per_atom_of_its_element": {"Sc 3d": 0.65, "Rh 4d": 0.79, "P 3p": 0.36}}, "ground_state": {"method": "r²SCAN", "program": "our DFT code", "energy_above_hull_meV_per_atom": 0, "magnetic_order": "none"}, "notes_on_the_results": {"notes": ["Within 1.5 eV of the Fermi level the density of states, per eV and atom and averaged over about 0.1 eV, is highest (0.83) at the lower end of that range. Within 1.5 eV of the Fermi level it is lowest (0.048) at +0.85 eV."]}, "run_times": {"this_property": ["Our DFT code, r²SCAN single point with density of states (12 atoms, 270 k-points, 1,530-point k-mesh for the density of states): 31 s on 16 vCPUs (AMD EPYC)."]}}